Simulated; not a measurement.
{"formula": "Na3CoO2", "space_group": "P4_2/mnm", "property": "band gap", "method": {"name": "HSE06, without phonons or spin–orbit coupling", "program": "dft", "known_error": "In our tests on 44 magnetic insulators of 3d metals, HSE06 missed the measured gap, mostly an edge of absorption, by 0.7 eV on average, and was usually too wide."}, "notes": ["Whether the gap is direct is judged in the zone of the magnetic cell, which is twice as large as the crystal's primitive cell and folds its bands.", "Excitations within a partly filled d shell can absorb light far below this gap.", "The remaining notes are on the crystal's structure and ground state.", "r²SCAN can choose the wrong magnetic order, or give one to a crystal that really has none.", "r²SCAN puts the magnetic metals Cr, Fe and Co too low in energy beside many of their compounds, so this crystal's energy above the hull may be too high."], "caution": "The crystal's structure or ground state is in some doubt; see the notes after the results.", "structure": {"cell": {"a": 9.319, "c": 4.62}, "sites": [["Na", "4f", 0.1409, 0.1409, 0], ["Na", "8i", 0.1577, 0.4729, 0], ["Co", "4g", 0.1781, 0.8219, 0], ["O", "8i", 0.0404, 0.6939, 0]], "relaxed_in": "r²SCAN", "starting_structure": "a calculated one from the Materials Project"}, "values": {"band_gap_eV": 2.66, "gap_type": "indirect, but nearly direct", "least_direct_gap_eV": 2.68}, "ground_state": {"method": "r²SCAN", "program": "dft", "energy_above_hull_meV_per_atom": 2, "band_gap_eV": 1.33, "magnetic_order": "antiferromagnetic"}, "notes_on_the_results": {"notes": ["The remaining notes are on the crystal's structure and ground state.", "Learned potentials relaxed some other structures of this formula and put them higher, and DFT didn't calculate them, so one may still be lower."]}, "run_times": {"this_property": ["HSE06 single point with band energies (48 atoms, 2×2×2 k-mesh, bands at 1 k-point, spin-polarised): 72 s on 32 vCPUs (AMD EPYC)."]}}